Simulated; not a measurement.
{"material": "Pm-3m Fe₄N(100) on P6₃/mmc Pr(0001)", "family": "joints between two conductors", "design": {"substrate": "Pr", "film": "Fe4N", "fit": 1}, "method": "One abrupt interface between two stoichiometric slabs in vacuum, at 0 K, with the film strained to the substrate. Indices are on the axes of each space group's standard setting. Each crystal was relaxed beforehand in r²SCAN+rVV10 in VASP. The learned potential PET-MAD ranked its faces and endings, and with D3 chose the arrangement, and but for magnetic metals and some other magnets set the film's thinning and inner displacements and each slab's far face, which DFT holds as they are. r²SCAN+rVV10 in our DFT code (PAW, 480 eV, dipole correction) relaxed up to 6 Å on each side of the interface, and the same atoms of each slab alone, for up to three pairs of endings. The values are those of the pair with the highest work of separation less the cost of its two cuts, which is the potential's less what the bare slabs gain in DFT.", "check_against_measurements": {"summary": "The works were compared with published values for 30 pairs. The 6 pairs of solid elements, whose values rest on estimated surface energies, were 0.27 J/m² off (root mean square), but the 24 of a metal on a carbide, nitride or boride, mostly measured as liquid drops and then raised by 28% (the median by which the solid metals' calculated surface energies exceed their liquids' measured surface tensions), were 1.3 J/m² too high on average, and their differences hardly beat predicting none (1.15 against 1.26 J/m²). The work functions of 41 faces, nearly all of elements, were 0.31 eV off, and 0.11 eV too low on average. Works between other compounds, and the distance, are unchecked. About a fifth of the library was added after this comparison: most of its magnets, ordered alloys and semimetals, every crystal of over 24 atoms, and those with Pr, Nd or a noble gas.", "properties": {"work of separation": {"bar": "missed, with an error in a change of 1.18 J/m², against a bar of 0.45 and 1.44 for predicting no change", "least_change_taken_as_resolved": "1.45 J/m²"}, "contact potential": {"bar": "missed, with an error in a change of 0.41 eV, against a bar of 0.30 and 0.82 for predicting no change", "least_change_taken_as_resolved": "0.45 eV"}}}, "warnings": ["r²SCAN often makes a magnetic metal's moments too large, as it may Fe₄N's.", "The 4f electrons of Pr are held in the core, as for a trivalent atom, by pslibrary's PAW files with an added f projector that was set by agreement with VASP.", "Nothing tests how far the two crystals would react in time, or whether this interface could be grown. Other faces, endings or oxygen contents can give very different values."], "caution": "Some of these results are doubtful; see the notes after them.", "substrate": {"formula": "Pr", "space_group": "P6_3/mmc", "lattice_lengths_A": [3.727, 3.727, 11.948], "face": "(0001)", "cells_in_the_ending": 1, "outer_planes_before_relaxing": "Pr, Pr at 3.0 Å", "bare_work_function_eV": 3.37}, "film": {"formula": "Fe4N", "space_group": "Pm-3m", "lattice_lengths_A": [3.789, 3.789, 3.789], "face": "(100)", "cells_in_the_ending": 1, "outer_planes_before_relaxing": "Fe₂, Fe₂N at 1.9 Å", "on_the_relaxed_bare_face": "each element's outermost atom lies at a depth of 0.0 Å for Fe and 2.0 Å for N", "note": "The lattice lengths are the unstrained crystal's, and the bare levels the strained film's.", "bare_work_function_eV": 4.2}, "fit": "5 cells of Fe₄N(100) on 6 of Pr(0001), with [010] along [11-20], in 72.2 Å² and 124 atoms; the film is strained by +2.2% and −1.6% in the plane and −0.3% along its normal", "values": {"work_of_separation_J_per_m2": 2.94, "shortest_distance_across_A": 2.81, "contact_potential_eV": 0.84}, "standard_errors": {}, "definitions": {"work_of_separation_J_per_m2": "The energy to part the interface into two relaxed slabs, with the film still strained.", "shortest_distance_across_A": "The shortest distance between an atom of the substrate and one of the film.", "contact_potential_eV": "The film's work function less the substrate's, on the bare faces that join."}, "search": ["the learned potential PET-MAD, with D3's dispersion, relaxed 32 placings of 2 pairs of endings, and has a work of separation of 3.48 J/m² for this one", "Pr ends, before relaxing and in one cell of its face, in Pr, Pr at 3.0 Å", "Fe₄N ends, before relaxing and in one cell of its face, in Fe₂, Fe₂N at 1.9 Å", "the potential has no spin, and was given La in place of Pr and Cr in place of Fe", "in the search, magnetic Fe₄N kept its bulk's structure throughout"], "other_endings": ["in the same DFT with Fe₄N ending in Fe₂N, Fe₂ at 1.9 Å, which ranks 0.35 J/m² behind: contact potential +0.85 eV and work of separation 2.50 J/m², with a bare work function of 4.22 eV for Fe₄N and N–Pr nearest across (its joined cell's furthest atom, of Pr, moved 3.13 Å; less sure, for a rearranged joined cell, a rearranged bare slab and an unsettled relaxation)"], "bonding": "shortest distance across 2.81 Å (Fe–Pr, the film's atom first); contacts within 1.17 times their covalent radii and 0.7 Å of both atoms' shortest: Fe–Pr 26.3 per nm² at 2.81–3.45 Å", "magnetism": ["bulk Fe₄N is ferromagnetic, with 2.7 to 3.1 µB on Fe and 10.9 µB for each formula unit, which came lowest from 6 collinear starts in VASP's r²SCAN before it was relaxed, by 132 meV for each magnetic atom; longer and non-collinear orders weren't tried, and the real crystal's may differ", "in our DFT code's spheres, which differ from VASP's, its magnetic atoms nearest the interface have 2.6 to 3.0 µB on Fe, against 3.0 to 3.1 µB on Fe at the bare face; inside the slab they have 2.5 to 3.1 µB on Fe", "with spins started as in the bulk, the joined cell has 223.6 µB, and its parts 226.2"], "moments_of_the_structures_atoms_bohr_magnetons": [0.08, 0.1, 0.14, -0.1, 0.11, 0.06, 0.09, -0.12, 0.08, 0.1, 0.1, -0.1, 0.13, 0.01, 0.14, -0.08, 0.09, 0.13, 0.16, -0.1, 0.12, 0.09, 0.15, -0.1, 2.68, 2.76, 0.06, 3.08, 2.52, 2.46, 2.58, 0.08, 3.12, 2.5, 2.46, 2.59, 0.07, 3.12, 2.54, 2.44, 2.54, 0.07, 2.99, 2.64, 2.68, 2.76, 0.06, 3.08, 2.52, 2.46, 2.58, 0.08, 3.12, 2.5, 2.47, 2.59, 0.07, 3.13, 2.53, 2.46, 2.56, 0.09, 3.04, 2.71, 2.68, 2.76, 0.06, 3.08, 2.52, 2.46, 2.58, 0.08, 3.12, 2.5, 2.46, 2.59, 0.07, 3.13, 2.54, 2.45, 2.57, 0.07, 3.03, 2.69, 2.68, 2.76, 0.06, 3.08, 2.52, 2.46, 2.58, 0.08, 3.12, 2.51, 2.47, 2.59, 0.07, 3.12, 2.48, 2.44, 2.55, 0.08, 3.01, 2.75, 2.68, 2.76, 0.06, 3.08, 2.52, 2.46, 2.58, 0.08, 3.12, 2.51, 2.46, 2.59, 0.07, 3.12, 2.48, 2.44, 2.55, 0.08, 3.0, 2.78], "structure": {"cell_A": [[3.727, 0.0, 0.0], [0.0, 19.367, 0.0], [0.0, 0.0, 38.4]], "symbols": "Pr Pr Pr Pr Pr Pr Pr Pr Pr Pr Pr Pr Pr Pr Pr Pr Pr Pr Pr Pr Pr Pr Pr Pr Fe Fe N Fe Fe Fe Fe N Fe Fe Fe Fe N Fe Fe Fe Fe N Fe Fe Fe Fe N Fe Fe Fe Fe N Fe Fe Fe Fe N Fe Fe Fe Fe N Fe Fe Fe Fe N Fe Fe Fe Fe N Fe Fe Fe Fe N Fe Fe Fe Fe N Fe Fe Fe Fe N Fe Fe Fe Fe N Fe Fe Fe Fe N Fe Fe Fe Fe N Fe Fe Fe Fe N Fe Fe Fe Fe N Fe Fe Fe Fe N Fe Fe Fe Fe N Fe Fe", "substrate_atoms": 24, "positions_from_the_learned_potential_A": [[0.0, 2.15, 7.07], [0.01, 19.36, 9.85], [0.12, 2.21, 12.79], [1.1, 0.48, 15.93], [1.87, 5.37, 7.07], [1.87, 3.22, 9.85], [2.07, 5.44, 12.69], [3.0, 3.82, 15.86], [0.01, 8.6, 7.07], [0.01, 6.45, 9.85], [0.22, 8.65, 12.79], [1.11, 7.17, 15.91], [1.87, 11.83, 7.07], [1.87, 9.67, 9.85], [2.02, 11.84, 12.79], [3.03, 10.4, 15.9], [0.01, 15.06, 7.07], [0.01, 12.9, 9.85], [0.15, 15.17, 12.68], [0.67, 13.49, 15.65], [1.87, 18.29, 7.07], [1.87, 16.13, 9.85], [2.03, 18.36, 12.79], [3.03, 16.55, 15.9], [0.26, 17.32, 31.33], [2.12, 19.26, 31.33], [2.12, 17.32, 31.33], [0.26, 19.26, 29.44], [2.12, 17.32, 29.44], [0.26, 17.32, 27.55], [2.12, 19.26, 27.55], [2.12, 17.32, 27.55], [0.26, 19.26, 25.67], [2.12, 17.32, 25.67], [0.26, 17.32, 23.78], [2.12, 19.26, 23.78], [2.12, 17.32, 23.78], [0.26, 19.26, 21.89], [2.12, 17.32, 21.89], [0.26, 17.32, 20.0], [2.12, 19.26, 20.0], [2.12, 17.32, 20.0], [0.26, 19.26, 18.11], [2.12, 17.32, 18.11], [0.26, 13.45, 31.33], [2.12, 15.38, 31.33], [2.12, 13.45, 31.33], [0.26, 15.38, 29.44], [2.12, 13.45, 29.44], [0.26, 13.45, 27.55], [2.12, 15.38, 27.55], [2.12, 13.45, 27.55], [0.26, 15.38, 25.67], [2.12, 13.45, 25.67], [0.26, 13.45, 23.78], [2.12, 15.38, 23.78], [2.12, 13.45, 23.78], [0.26, 15.38, 21.89], [2.12, 13.45, 21.89], [0.26, 13.45, 20.0], [2.12, 15.38, 20.0], [2.12, 13.45, 20.0], [0.26, 15.38, 18.11], [2.12, 13.45, 18.11], [0.26, 9.57, 31.33], [2.12, 11.51, 31.33], [2.12, 9.57, 31.33], [0.26, 11.51, 29.44], [2.12, 9.57, 29.44], [0.26, 9.57, 27.55], [2.12, 11.51, 27.55], [2.12, 9.57, 27.55], [0.26, 11.51, 25.67], [2.12, 9.57, 25.67], [0.26, 9.57, 23.78], [2.12, 11.51, 23.78], [2.12, 9.57, 23.78], [0.26, 11.51, 21.89], [2.12, 9.57, 21.89], [0.26, 9.57, 20.0], [2.12, 11.51, 20.0], [2.12, 9.57, 20.0], [0.26, 11.51, 18.11], [2.12, 9.57, 18.11], [0.26, 5.7, 31.33], [2.12, 7.64, 31.33], [2.12, 5.7, 31.33], [0.26, 7.64, 29.44], [2.12, 5.7, 29.44], [0.26, 5.7, 27.55], [2.12, 7.64, 27.55], [2.12, 5.7, 27.55], [0.26, 7.64, 25.67], [2.12, 5.7, 25.67], [0.26, 5.7, 23.78], [2.12, 7.64, 23.78], [2.12, 5.7, 23.78], [0.26, 7.64, 21.89], [2.12, 5.7, 21.89], [0.26, 5.7, 20.0], [2.12, 7.64, 20.0], [2.12, 5.7, 20.0], [0.26, 7.64, 18.11], [2.12, 5.7, 18.11], [0.26, 1.83, 31.33], [2.12, 3.76, 31.33], [2.12, 1.83, 31.33], [0.26, 3.76, 29.44], [2.12, 1.83, 29.44], [0.26, 1.83, 27.55], [2.12, 3.76, 27.55], [2.12, 1.83, 27.55], [0.26, 3.76, 25.67], [2.12, 1.83, 25.67], [0.26, 1.83, 23.78], [2.12, 3.76, 23.78], [2.12, 1.83, 23.78], [0.26, 3.76, 21.89], [2.12, 1.83, 21.89], [0.26, 1.83, 20.0], [2.12, 3.76, 20.0], [2.12, 1.83, 20.0], [0.26, 3.76, 18.11], [2.12, 1.83, 18.11]], "relaxed_positions_A": [[0.0, 2.15, 7.07], [0.01, 19.36, 9.85], [0.12, 2.28, 12.88], [1.02, 0.64, 15.95], [1.87, 5.37, 7.07], [1.87, 3.22, 9.85], [1.98, 5.5, 12.84], [2.96, 3.92, 15.92], [0.01, 8.6, 7.07], [0.01, 6.45, 9.85], [0.08, 8.71, 12.88], [1.21, 7.2, 15.92], [1.87, 11.83, 7.07], [1.87, 9.67, 9.85], [2.0, 11.92, 12.91], [3.16, 10.43, 16.07], [0.01, 15.06, 7.07], [0.01, 12.9, 9.85], [0.14, 15.24, 12.82], [0.86, 13.59, 15.85], [1.87, 18.29, 7.07], [1.87, 16.13, 9.85], [2.01, 18.41, 12.89], [3.07, 16.74, 16.06], [0.3, 17.39, 31.61], [2.16, 19.33, 31.61], [2.16, 17.39, 31.61], [0.3, 19.33, 29.73], [2.16, 17.39, 29.73], [0.3, 17.39, 27.84], [2.16, 19.33, 27.84], [2.16, 17.39, 27.84], [0.3, 19.33, 25.95], [2.16, 17.39, 25.95], [0.3, 17.39, 24.06], [2.16, 19.33, 24.06], [2.16, 17.39, 24.06], [0.24, 19.32, 22.19], [2.14, 17.37, 22.15], [0.19, 17.42, 20.27], [2.03, 19.36, 20.33], [2.06, 17.41, 20.25], [0.04, 19.44, 18.56], [1.72, 17.64, 18.35], [0.3, 13.52, 31.61], [2.16, 15.46, 31.61], [2.16, 13.52, 31.61], [0.3, 15.46, 29.73], [2.16, 13.52, 29.73], [0.3, 13.52, 27.84], [2.16, 15.46, 27.84], [2.16, 13.52, 27.84], [0.3, 15.46, 25.95], [2.16, 13.52, 25.95], [0.3, 13.52, 24.06], [2.16, 15.46, 24.06], [2.16, 13.52, 24.06], [0.33, 15.45, 22.14], [2.23, 13.53, 22.16], [0.46, 13.53, 20.29], [2.24, 15.48, 20.2], [2.32, 13.53, 20.26], [0.46, 15.37, 18.47], [2.48, 13.5, 18.3], [0.3, 9.65, 31.61], [2.16, 11.58, 31.61], [2.16, 9.65, 31.61], [0.3, 11.58, 29.73], [2.16, 9.65, 29.73], [0.3, 9.65, 27.84], [2.16, 11.58, 27.84], [2.16, 9.65, 27.84], [0.3, 11.58, 25.95], [2.16, 9.65, 25.95], [0.3, 9.65, 24.06], [2.16, 11.58, 24.06], [2.16, 9.65, 24.06], [0.34, 11.59, 22.16], [2.15, 9.66, 22.16], [0.21, 9.63, 20.27], [2.27, 11.57, 20.24], [2.08, 9.64, 20.25], [0.5, 11.7, 18.51], [1.77, 9.42, 18.33], [0.3, 5.77, 31.61], [2.16, 7.71, 31.61], [2.16, 5.77, 31.61], [0.3, 7.71, 29.73], [2.16, 5.77, 29.73], [0.3, 5.77, 27.84], [2.16, 7.71, 27.84], [2.16, 5.77, 27.84], [0.3, 7.71, 25.95], [2.16, 5.77, 25.95], [0.3, 5.77, 24.06], [2.16, 7.71, 24.06], [2.16, 5.77, 24.06], [0.25, 7.72, 22.18], [2.15, 5.8, 22.19], [0.27, 5.78, 20.36], [2.04, 7.69, 20.31], [2.13, 5.77, 20.29], [0.05, 7.6, 18.53], [2.15, 5.65, 18.31], [0.3, 1.9, 31.61], [2.16, 3.84, 31.61], [2.16, 1.9, 31.61], [0.3, 3.84, 29.73], [2.16, 1.9, 29.73], [0.3, 1.9, 27.84], [2.16, 3.84, 27.84], [2.16, 1.9, 27.84], [0.3, 3.84, 25.95], [2.16, 1.9, 25.95], [0.3, 1.9, 24.06], [2.16, 3.84, 24.06], [2.16, 1.9, 24.06], [0.31, 3.84, 22.21], [2.15, 1.89, 22.19], [0.26, 1.91, 20.35], [2.19, 3.84, 20.37], [2.12, 1.92, 20.28], [0.34, 3.85, 18.59], [2.18, 2.05, 18.3]], "largest_force_eV_per_A": 0.151}, "notes_on_the_results": {"warnings": ["The joined cell has rearranged, moving an atom of Pr in Pr by 2.9 Å, and another search could end elsewhere.", "Alone, the slab of Pr has rearranged, moving an atom of Pr by 2.1 Å, much as in the joined cell. Its bare levels are that slab's, and the work is measured against it.", "Relaxation hadn't settled in the joined cell (0.15 eV/Å)."]}, "run_times": ["structure search with the learned potential PET-MAD and D3 (124 atoms): 195 s on 16 vCPUs (Intel Xeon).", "r²SCAN+rVV10 relaxation of a slab in our DFT code, 5 runs (100 to 124 atoms): 721 to 8,933 s each on 16 vCPUs (Intel Xeon).", "r²SCAN+rVV10 relaxation of a slab in our DFT code (124 atoms): 6,361 s on 60 vCPUs (Intel Xeon).", "r²SCAN+rVV10 relaxation of a slab in our DFT code, 2 runs (124 atoms): 8,607 to 11,289 s each on 16 vCPUs (Intel Xeon).", "r²SCAN+rVV10 single point of a slab in our DFT code, 4 runs (100 to 124 atoms): 97 to 1,899 s each on 60 vCPUs (AMD EPYC, Intel Xeon).", "r²SCAN+rVV10 relaxation of a slab in our DFT code (24 atoms): 337 s on 16 vCPUs (Intel Xeon).", "r²SCAN+rVV10 single point of a slab in our DFT code (24 atoms): 156 s on 16 vCPUs (Intel Xeon).", "a step, with no result as it passed its time limit: 36,004 s on 16 vCPUs (Intel Xeon)."]}